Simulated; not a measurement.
{"formula": "KAgCoCl5", "space_group": "C2/c", "property": "magnetic ground state among collinear orders", "method": {"name": "r²SCAN+U+rVV10 (U = 2.3 eV on Co)", "program": "dft", "known_error": "On oxides and halides with a U in our tests, it told rightly whether a magnet has a net moment or is an antiferromagnet in 158 of 184, missed measured ordered moments by 0.3 μB on average, and gave an order to 10 of 11 that really have none. Its competing phases and elements may have used any of our builds. Put on one zero, their energies agreed within 0.13 meV per atom in nine of ten, but about one magnetic run in fifty ended in another state."}, "notes": ["The moments are spins alone, and a site's is that within a sphere whose radius is about 0.4 of its atom's shortest bond.", "A label such as Cl2 counts that element's sites, in the structure's order.", "In our tests on five chlorides and bromides, the gap in r²SCAN with a U was up to 1.5 eV too narrow."], "caution": "Some of these results are doubtful; see the notes after them.", "values": {"magnetic_order": "antiferromagnetic", "kind_of_order_is_decided_in_this_method": false, "net_moment_μB_per_formula_unit": 0.0, "site_moments_μB": {"Ag": [0.24, -0.24], "Co": [2.58, -2.58], "Cl2": [0.1, -0.1, 0.03, -0.03], "Cl3": [0.05, -0.05]}, "list_of_orders": [{"order": "the ground state's order (spins opposed in none of the Co–Co pairs at 5.17 Å and all at 6.27 Å)", "energy_meV_per_magnetic_atom": -17.2}, {"order": "spins opposed in all of the Co–Co pairs at 5.17 Å and all at 6.27 Å", "energy_meV_per_magnetic_atom": -16.5}, {"order": "parallel spins with another filling of the orbitals", "energy_meV_per_magnetic_atom": -16.3}, {"order": "spins opposed in all of the Co–Co pairs at 5.17 Å and none at 6.27 Å", "energy_meV_per_magnetic_atom": -0.5}, {"order": "parallel spins", "energy_meV_per_magnetic_atom": 0}]}, "structure": {"cell": {"a": 8.836, "b": 11.266, "c": 8.869, "beta": 110.76}, "sites": [["K", "4e", 0, 0.3607, 0.25], ["Ag", "4a", 0, 0, 0], ["Co", "4e", 0, 0.6966, 0.25], ["Cl", "4e", 0, 0.0802, 0.25], ["Cl", "8f", 0.1301, 0.194, 0.6156], ["Cl", "8f", 0.1718, 0.4149, 0.949]], "relaxed_in": "r²SCAN+U+rVV10 (U = 2.3 eV on Co)", "starting_structure": "a calculated one from the Alexandria database"}, "ground_state": {"method": "r²SCAN+U+rVV10", "program": "dft", "energy_above_hull_meV_per_atom": 50}, "notes_on_the_results": {"notes": ["By their coarse meshes of k-points, the list's energies can be several meV off.", "The magnetic order is undecided, since the lowest states are too close to rank with confidence. One of them has a net moment of 3.0 μB per formula unit, and the values are for another. Spins are parallel out to 5.17 Å, and opposed in all of the Co–Co pairs at 6.27 Å and in all at 7.16 Å. The spins form alternating (1 0 −1) layers, 3.6 Å apart.", "This is the lowest state found from 12 collinear starts. The list's distances and energies, per Co, are from rougher runs with fewer k-points, on the structure relaxed from parallel spins. With the full k-points, and relaxed only where that promised a gain, this state lies 0.8 meV per Co below parallel spins. Relaxing this order promised next to no gain, so its structure is the one to which the parallel start relaxed. The list leaves out further states, from −0.7 up. In the list, the states at −0.5 and 0 are metals.", "By our own fit to the orders' energies, the couplings compete. So a non-collinear order, which this search leaves out, may be lower.", "The electrons with a U may settle in several states, and this is the lowest that a search found in this cell."]}}